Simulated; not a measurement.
{"material": "amorphous Ti₀.₆Be₀.₄O₁.₃₇N₀.₁₅ on GaN", "family": "amorphous insulators on GaN and silicon carbide", "design": {"channel": "GaN", "host": "Ti", "guest": "Be", "share": 0.4, "nitrogen": 0.1}, "what": "one periodic stack of amorphous Ti₀.₆Be₀.₄O₁.₃₇N₀.₁₅ and GaN(0001), with two interfaces", "formula": "Be20Ga120Ti30H18N128O77", "method": "Quenched from the melt with the learned potential PET-MAD, and partly relaxed in r²SCAN with the channel's inner planes held. The barriers use this stack's line-up, HSE06 edges for the channel, and dielectric-dependent PBE0 edges for the vibrating glass. The channel is two mirrored halves, whose backs are capped with hydrogen and face each other across a gap.", "check_against_measurements": {"summary": "Barriers for holes were compared with 18 photoemission values from three groups, mostly of simple oxides on GaN. A change of insulator within one group's values was 0.63 eV off, against 1.03 eV for predicting no change, but among the metal oxides alone it was hardly better than predicting no change. Barriers for electrons failed the same check (1.6 eV off, no better than no change), and oxynitrides, the interface's own dipole and the other properties are unchecked.", "properties": {"barrier for holes": {"bar": "missed, with an error in a change of 0.63 eV, where 0.5 was allowed and predicting no change gives 1.03", "least_change_taken_as_resolved": "0.65 eV"}}, "failed": {"barrier for electrons": "an error in a change of 1.63 eV, against a bar of 0.50 and 1.60 for predicting no change"}}, "known_limit": "Against 12 measured cases on GaN and SiC, ten of this method's conduction edges were within about 0.8 eV, as often high as low. MgO's was about 3 eV too low, and that of an oxide of Al and Ti 1.5 eV too high. So a change in the barrier for electrons between insulators was no better than predicting none.", "caveats": ["By our own rule, a cell is partly crystallised if its cations' strongest Bragg peak is over half a perfect crystal's. Glassy ones have 0.15 to 0.4 of it, and some lie between.", "The hybrid's gaps of these glasses can miss those of real films by about 2 eV either way. Silica's is 9.9 eV against a measured 8.9 (Afanas'ev and Stesmans, 2000), and MgO's barriers on GaN are 2.3 eV for holes and 0.1 for electrons, against a measured 1.2 and 2.8 (Supardan and colleagues, 2019)."], "against_photoemission": "This very pair wasn't compared. In the check's TiO₂ on GaN, the insulator's conduction edge over the channel's valence edge is 0.53 eV above one group's measured value, and the barrier for holes is 0.34 eV above one group's measured value. Nitrogen moves the valence edge, and this design may miss by another amount.", "quench_ps": 13.8, "partly_crystallised": false, "strongest_bragg_peak_of_the_cations": 0.222, "barriers_ev": {"electrons": 0.419, "holes": 0.771}, "r2scan_gap_at_one_k_point_ev": 1.989, "largest_force_left_ev_angstrom": 0.119, "structure_from_learned_potential": {"lattice_angstrom": [[9.567, 5.524, 0.0], [-9.567, 5.524, 0.0], [0.0, 0.0, 45.211]], "sites_fractional": [["Ga", 0.0029, 0.5025, 0.6174], ["Ga", 0.1623, 0.8314, 0.6223], ["Ga", 0.0004, 0.0066, 0.6224], ["Ga", 0.1658, 0.34, 0.6248], ["Ga", 0.3373, 0.6708, 0.6181], ["Ga", 0.3329, 0.178, 0.623], ["Ga", 0.5045, 0.5049, 0.6208], ["Ga", 0.6727, 0.836, 0.6186], ["Ga", 0.5028, 0.0037, 0.6196], ["Ga", 0.6716, 0.3347, 0.6215], ["Ga", 0.8316, 0.6629, 0.6187], ["Ga", 0.836, 0.1726, 0.6174], ["N", 0.1699, 0.6716, 0.6055], ["N", 0.3306, 0.0038, 0.6097], ["N", 0.1653, 0.172, 0.6074], ["N", 0.334, 0.4999, 0.6074], ["N", 0.5062, 0.8389, 0.6057], ["N", 0.5043, 0.3362, 0.6077], ["N", 0.667, 0.6673, 0.6046], ["N", 0.8366, 0.0054, 0.6059], ["N", 0.6672, 0.1697, 0.6049], ["N", 0.8353, 0.4991, 0.6049], ["N", 0.9983, 0.8373, 0.6077], ["N", 0.0048, 0.3374, 0.6051], ["Ga", 0.1671, 0.6678, 0.5627], ["Ga", 0.3322, 0.0008, 0.5644], ["Ga", 0.1662, 0.1677, 0.5643], ["Ga", 0.3327, 0.4984, 0.5638], ["Ga", 0.5014, 0.8344, 0.5627], ["Ga", 0.5006, 0.3335, 0.564], ["Ga", 0.6662, 0.6661, 0.5624], ["Ga", 0.8345, 0.0006, 0.5629], ["Ga", 0.6668, 0.1676, 0.5625], ["Ga", 0.8328, 0.4992, 0.5624], ["Ga", 1.0, 0.8345, 0.5639], ["Ga", 0.0019, 0.3339, 0.5627], ["N", 0.0, 0.5, 0.549], ["N", 0.1667, 0.8333, 0.549], ["N", 0.0, 0.0, 0.549], ["N", 0.1667, 0.3333, 0.549], ["N", 0.3333, 0.6667, 0.549], ["N", 0.3333, 0.1667, 0.549], ["N", 0.5, 0.5, 0.549], ["N", 0.6667, 0.8333, 0.549], ["N", 0.5, 0.0, 0.549], ["N", 0.6667, 0.3333, 0.549], ["N", 0.8333, 0.6667, 0.549], ["N", 0.8333, 0.1667, 0.549], ["Ga", 0.0, 0.5, 0.5057], ["Ga", 0.1667, 0.8333, 0.5057], ["Ga", 0.0, 0.0, 0.5057], ["Ga", 0.1667, 0.3333, 0.5057], ["Ga", 0.3333, 0.6667, 0.5057], ["Ga", 0.3333, 0.1667, 0.5057], ["Ga", 0.5, 0.5, 0.5057], ["Ga", 0.6667, 0.8333, 0.5057], ["Ga", 0.5, 0.0, 0.5057], ["Ga", 0.6667, 0.3333, 0.5057], ["Ga", 0.8333, 0.6667, 0.5057], ["Ga", 0.8333, 0.1667, 0.5057], ["N", 0.1667, 0.6667, 0.4915], ["N", 0.3333, 1.0, 0.4915], ["N", 0.1667, 0.1667, 0.4915], ["N", 0.3333, 0.5, 0.4915], ["N", 0.5, 0.8333, 0.4915], ["N", 0.5, 0.3333, 0.4915], ["N", 0.6667, 0.6667, 0.4915], ["N", 0.8333, 1.0, 0.4915], ["N", 0.6667, 0.1667, 0.4915], ["N", 0.8333, 0.5, 0.4915], ["N", 0.0, 0.8333, 0.4915], ["N", 1.0, 0.3333, 0.4915], ["Ga", 0.1667, 0.6667, 0.4483], ["Ga", 0.3333, 1.0, 0.4483], ["Ga", 0.1667, 0.1667, 0.4483], ["Ga", 0.3333, 0.5, 0.4483], ["Ga", 0.5, 0.8333, 0.4483], ["Ga", 0.5, 0.3333, 0.4483], ["Ga", 0.6667, 0.6667, 0.4483], ["Ga", 0.8333, 1.0, 0.4483], ["Ga", 0.6667, 0.1667, 0.4483], ["Ga", 0.8333, 0.5, 0.4483], ["Ga", 0.0, 0.8333, 0.4483], ["Ga", 1.0, 0.3333, 0.4483], ["N", 0.0, 0.5, 0.4341], ["N", 0.1667, 0.8333, 0.4341], ["N", 0.0, 0.0, 0.4341], ["N", 0.1667, 0.3333, 0.4341], ["N", 0.3333, 0.6667, 0.4341], ["N", 0.3333, 0.1667, 0.4341], ["N", 0.5, 0.5, 0.4341], ["N", 0.6667, 0.8333, 0.4341], ["N", 0.5, 0.0, 0.4341], ["N", 0.6667, 0.3333, 0.4341], ["N", 0.8333, 0.6667, 0.4341], ["N", 0.8333, 0.1667, 0.4341], ["Ga", 0.0, 0.5, 0.3908], ["Ga", 0.1667, 0.8333, 0.3908], ["Ga", 0.0, 0.0, 0.3908], ["Ga", 0.1667, 0.3333, 0.3908], ["Ga", 0.3333, 0.6667, 0.3908], ["Ga", 0.3333, 0.1667, 0.3908], ["Ga", 0.5, 0.5, 0.3908], ["Ga", 0.6667, 0.8333, 0.3908], ["Ga", 0.5, 0.0, 0.3908], ["Ga", 0.6667, 0.3333, 0.3908], ["Ga", 0.8333, 0.6667, 0.3908], ["Ga", 0.8333, 0.1667, 0.3908], ["N", 0.1667, 0.6667, 0.3767], ["N", 0.3333, 1.0, 0.3767], ["N", 0.1667, 0.1667, 0.3767], ["N", 0.3333, 0.5, 0.3767], ["N", 0.5, 0.8333, 0.3767], ["N", 0.5, 0.3333, 0.3767], ["N", 0.6667, 0.6667, 0.3767], ["N", 0.8333, 1.0, 0.3767], ["N", 0.6667, 0.1667, 0.3767], ["N", 0.8333, 0.5, 0.3767], ["N", 0.0, 0.8333, 0.3767], ["N", 1.0, 0.3333, 0.3767], ["H", 0.3333, 1.0, 0.3541], ["H", 0.1667, 0.1667, 0.3541], ["H", 0.3333, 0.5, 0.3541], ["H", 0.5, 0.8333, 0.3541], ["H", 0.6667, 0.6667, 0.3541], ["H", 0.6667, 0.1667, 0.3541], ["H", 0.8333, 0.5, 0.3541], ["H", 0.0, 0.8333, 0.3541], ["H", 1.0, 0.3333, 0.3541], ["Ga", 0.0007, 0.5004, 0.0013], ["Ga", 0.1582, 0.8278, 0.999], ["Ga", 0.0035, 0.004, 0.998], ["Ga", 0.1721, 0.3325, 0.0006], ["Ga", 0.3309, 0.6618, 0.9994], ["Ga", 0.3371, 0.162, 0.0005], ["Ga", 0.5025, 0.5048, 0.0018], ["Ga", 0.6691, 0.8376, 0.0028], ["Ga", 0.5014, 0.9968, 0.9993], ["Ga", 0.6675, 0.3351, 0.0013], ["Ga", 0.8311, 0.6714, 0.0001], ["Ga", 0.8342, 0.1709, 0.9991], ["N", 0.1666, 0.6659, 0.0138], ["N", 0.331, 0.9907, 0.0138], ["N", 0.1705, 0.1654, 0.0143], ["N", 0.3337, 0.4995, 0.0154], ["N", 0.4971, 0.8304, 0.0138], ["N", 0.5013, 0.3355, 0.0142], ["N", 0.6675, 0.6705, 0.0158], ["N", 0.8382, 0.0067, 0.0136], ["N", 0.6673, 0.1673, 0.0146], ["N", 0.8332, 0.504, 0.014], ["N", 0.9974, 0.837, 0.0142], ["N", 0.0034, 0.3324, 0.0136], ["Ga", 0.1671, 0.6671, 0.0572], ["Ga", 0.3327, 0.9981, 0.0571], ["Ga", 0.167, 0.1661, 0.0572], ["Ga", 0.3333, 0.5, 0.0579], ["Ga", 0.4989, 0.8329, 0.0574], ["Ga", 0.4999, 0.3335, 0.0576], ["Ga", 0.6671, 0.6669, 0.0583], ["Ga", 0.8355, 0.0018, 0.0572], ["Ga", 0.6669, 0.1664, 0.0575], ["Ga", 0.8332, 0.5011, 0.0575], ["Ga", 0.9999, 0.8344, 0.0572], ["Ga", 0.0005, 0.3327, 0.0572], ["N", 0.0, 0.5, 0.0716], ["N", 0.1667, 0.8333, 0.0716], ["N", 0.0, 0.0, 0.0716], ["N", 0.1667, 0.3333, 0.0716], ["N", 0.3333, 0.6667, 0.0716], ["N", 0.3333, 0.1667, 0.0716], ["N", 0.5, 0.5, 0.0716], ["N", 0.6667, 0.8333, 0.0716], ["N", 0.5, 0.0, 0.0716], ["N", 0.6667, 0.3333, 0.0716], ["N", 0.8333, 0.6667, 0.0716], ["N", 0.8333, 0.1667, 0.0716], ["Ga", 0.0, 0.5, 0.1149], ["Ga", 0.1667, 0.8333, 0.1149], ["Ga", 0.0, 0.0, 0.1149], ["Ga", 0.1667, 0.3333, 0.1149], ["Ga", 0.3333, 0.6667, 0.1149], ["Ga", 0.3333, 0.1667, 0.1149], ["Ga", 0.5, 0.5, 0.1149], ["Ga", 0.6667, 0.8333, 0.1149], ["Ga", 0.5, 0.0, 0.1149], ["Ga", 0.6667, 0.3333, 0.1149], ["Ga", 0.8333, 0.6667, 0.1149], ["Ga", 0.8333, 0.1667, 0.1149], ["N", 0.1667, 0.6667, 0.1291], ["N", 0.3333, 1.0, 0.1291], ["N", 0.1667, 0.1667, 0.1291], ["N", 0.3333, 0.5, 0.1291], ["N", 0.5, 0.8333, 0.1291], ["N", 0.5, 0.3333, 0.1291], ["N", 0.6667, 0.6667, 0.1291], ["N", 0.8333, 1.0, 0.1291], ["N", 0.6667, 0.1667, 0.1291], ["N", 0.8333, 0.5, 0.1291], ["N", 0.0, 0.8333, 0.1291], ["N", 1.0, 0.3333, 0.1291], ["Ga", 0.1667, 0.6667, 0.1723], ["Ga", 0.3333, 1.0, 0.1723], ["Ga", 0.1667, 0.1667, 0.1723], ["Ga", 0.3333, 0.5, 0.1723], ["Ga", 0.5, 0.8333, 0.1723], ["Ga", 0.5, 0.3333, 0.1723], ["Ga", 0.6667, 0.6667, 0.1723], ["Ga", 0.8333, 1.0, 0.1723], ["Ga", 0.6667, 0.1667, 0.1723], ["Ga", 0.8333, 0.5, 0.1723], ["Ga", 0.0, 0.8333, 0.1723], ["Ga", 1.0, 0.3333, 0.1723], ["N", 0.0, 0.5, 0.1865], ["N", 0.1667, 0.8333, 0.1865], ["N", 0.0, 0.0, 0.1865], ["N", 0.1667, 0.3333, 0.1865], ["N", 0.3333, 0.6667, 0.1865], ["N", 0.3333, 0.1667, 0.1865], ["N", 0.5, 0.5, 0.1865], ["N", 0.6667, 0.8333, 0.1865], ["N", 0.5, 0.0, 0.1865], ["N", 0.6667, 0.3333, 0.1865], ["N", 0.8333, 0.6667, 0.1865], ["N", 0.8333, 0.1667, 0.1865], ["Ga", 0.0, 0.5, 0.2298], ["Ga", 0.1667, 0.8333, 0.2298], ["Ga", 0.0, 0.0, 0.2298], ["Ga", 0.1667, 0.3333, 0.2298], ["Ga", 0.3333, 0.6667, 0.2298], ["Ga", 0.3333, 0.1667, 0.2298], ["Ga", 0.5, 0.5, 0.2298], ["Ga", 0.6667, 0.8333, 0.2298], ["Ga", 0.5, 0.0, 0.2298], ["Ga", 0.6667, 0.3333, 0.2298], ["Ga", 0.8333, 0.6667, 0.2298], ["Ga", 0.8333, 0.1667, 0.2298], ["N", 0.1667, 0.6667, 0.2439], ["N", 0.3333, 1.0, 0.2439], ["N", 0.1667, 0.1667, 0.2439], ["N", 0.3333, 0.5, 0.2439], ["N", 0.5, 0.8333, 0.2439], ["N", 0.5, 0.3333, 0.2439], ["N", 0.6667, 0.6667, 0.2439], ["N", 0.8333, 1.0, 0.2439], ["N", 0.6667, 0.1667, 0.2439], ["N", 0.8333, 0.5, 0.2439], ["N", 0.0, 0.8333, 0.2439], ["N", 1.0, 0.3333, 0.2439], ["H", 0.3333, 1.0, 0.2665], ["H", 0.1667, 0.1667, 0.2665], ["H", 0.3333, 0.5, 0.2665], ["H", 0.5, 0.8333, 0.2665], ["H", 0.6667, 0.6667, 0.2665], ["H", 0.6667, 0.1667, 0.2665], ["H", 0.8333, 0.5, 0.2665], ["H", 0.0, 0.8333, 0.2665], ["H", 1.0, 0.3333, 0.2665], ["O", 0.7804, 0.9355, 0.7561], ["O", 0.6959, 0.2528, 0.8997], ["O", 0.8021, 0.529, 0.8053], ["O", 0.4993, 0.7391, 0.7555], ["O", 0.4939, 0.3898, 0.7894], ["N", 0.4632, 0.8833, 0.7127], ["Be", 0.4268, 0.2107, 0.7823], ["O", 0.1102, 0.0274, 0.7687], ["O", 0.2161, 0.3315, 0.9602], ["O", 0.1079, 0.9852, 0.8561], ["O", 0.5181, 0.5552, 0.9618], ["Ti", 0.7362, 0.7323, 0.888], ["O", 0.8442, 0.2, 0.6583], ["O", 0.1265, 0.8395, 0.806], ["O", 0.8294, 0.695, 0.7538], ["O", 0.1818, 0.6253, 0.7076], ["O", 0.9133, 0.3701, 0.8248], ["O", 0.093, 0.7703, 0.9013], ["O", 0.9506, 0.4515, 0.9624], ["Ti", 0.0566, 0.4042, 0.7967], ["O", 0.667, 0.226, 0.7173], ["Ti", 0.8449, 0.9278, 0.6893], ["O", 0.5411, 0.1846, 0.8029], ["O", 0.3126, 0.2333, 0.6612], ["N", 0.13, 0.3339, 0.6669], ["O", 0.1747, 0.448, 0.757], ["O", 0.9174, 0.9154, 0.8045], ["O", 0.622, 0.5066, 0.8881], ["O", 0.7948, 0.6802, 0.9595], ["Ti", 0.075, 0.3359, 0.8638], ["Be", 0.6915, 0.667, 0.67], ["O", 0.3053, 0.147, 0.8091], ["Be", 0.5588, 0.2773, 0.7343], ["O", 0.6518, 0.341, 0.845], ["Ti", 0.689, 0.5415, 0.7781], ["Be", 0.6243, 0.1073, 0.8834], ["O", 0.8133, 0.1729, 0.9562], ["Be", 0.5456, 0.7313, 0.7888], ["O", 0.8611, 0.038, 0.9131], ["O", 0.0474, 0.4365, 0.8921], ["Ti", 0.6122, 0.9212, 0.7396], ["Be", 0.8413, 0.6091, 0.835], ["O", 0.6798, 0.8536, 0.9615], ["O", 0.1913, 0.2717, 0.8743], ["Ti", 0.7502, 0.3198, 0.8], ["O", 0.0359, 0.0352, 0.9575], ["Ti", 0.3521, 0.5019, 0.9407], ["N", 0.2135, 0.241, 0.712], ["Be", 0.2027, 0.1282, 0.8751], ["O", 0.5363, 0.0234, 0.9581], ["Ti", 0.2326, 0.172, 0.9415], ["O", 0.903, 0.1626, 0.8576], ["Be", 0.068, 0.8994, 0.8895], ["O", 0.7451, 0.0111, 0.7025], ["Ti", 0.4597, 0.2754, 0.8341], ["O", 0.5342, 0.3771, 0.7127], ["Ti", 0.365, 0.6942, 0.6955], ["O", 0.1435, 0.0564, 0.9076], ["O", 0.8904, 0.5535, 0.8609], ["O", 0.3919, 0.6007, 0.8001], ["O", 0.4568, 0.7437, 0.8584], ["O", 0.3583, 0.7036, 0.6575], ["Be", 0.82, 0.6576, 0.72], ["O", 0.9847, 0.9586, 0.7208], ["Be", 0.9684, 0.9877, 0.9248], ["O", 0.5437, 0.0354, 0.6595], ["Ti", 0.1868, 0.0771, 0.7311], ["Be", 0.6567, 0.6955, 0.949], ["O", 0.4472, 0.4382, 0.8409], ["O", 0.3704, 0.8494, 0.8126], ["O", 0.1822, 0.4627, 0.836], ["Ti", 0.5525, 0.0071, 0.8118], ["Ti", 0.6964, 0.9968, 0.9374], ["O", 0.3093, 0.6178, 0.9595], ["Ti", 0.0538, 0.6079, 0.8824], ["O", 0.7297, 0.8871, 0.8647], ["O", 0.863, 0.5172, 0.9161], ["O", 0.0784, 0.7668, 0.9618], ["O", 0.7944, 0.7086, 0.8471], ["Be", 0.9806, 0.3357, 0.6719], ["O", 0.7257, 0.8219, 0.6569], ["Be", 0.8826, 0.1963, 0.8236], ["Ti", 0.9122, 0.8956, 0.7599], ["Ti", 0.3157, 0.672, 0.8343], ["O", 0.5783, 0.0313, 0.8526], ["O", 0.2699, 0.7962, 0.7592], ["O", 0.7895, 0.607, 0.6576], ["Ti", 0.6854, 0.1467, 0.6809], ["O", 0.1117, 0.7769, 0.6614], ["Ti", 0.1226, 0.9885, 0.8143], ["Be", 0.1536, 0.1947, 0.6747], ["O", 0.2379, 0.961, 0.7146], ["Be", 0.4751, 0.5079, 0.8086], ["O", 0.6923, 0.3273, 0.6627], ["O", 0.3718, 0.3319, 0.9201], ["Be", 0.2228, 0.7862, 0.7939], ["N", 0.8656, 0.5434, 0.708], ["O", 0.6214, 0.7154, 0.9161], ["O", 0.3745, 0.2062, 0.8685], ["Be", 0.5097, 0.15, 0.9539], ["O", 0.021, 0.2339, 0.8044], ["N", 0.3591, 0.1405, 0.9595], ["Ti", 0.8157, 0.3434, 0.9389], ["O", 0.4073, 0.1537, 0.7493], ["O", 0.6841, 0.3749, 0.7591], ["O", 0.5473, 0.0073, 0.7631], ["Be", 0.5757, 0.8887, 0.8698], ["Be", 0.7666, 0.4774, 0.676], ["O", 0.6042, 0.9768, 0.9018], ["O", 0.6539, 0.3028, 0.9591], ["Ti", 0.7235, 0.4226, 0.8811], ["Ti", 0.4146, 0.3915, 0.69], ["O", 0.3506, 0.5298, 0.8996], ["Ti", 0.8398, 0.3803, 0.7309], ["O", 0.7455, 0.1479, 0.805], ["N", 0.3609, 0.5254, 0.7069], ["O", 0.7594, 0.7341, 0.7018], ["Ti", 0.7481, 0.8182, 0.823], ["O", 0.0081, 0.0381, 0.6643], ["O", 0.1816, 0.6877, 0.8557], ["O", 0.1719, 0.6176, 0.7958], ["O", 0.5315, 0.5321, 0.6619], ["O", 0.9036, 0.3765, 0.7695], ["Ti", 0.3944, 0.4093, 0.8835], ["Ti", 0.3751, 0.9531, 0.7372], ["Ti", 0.2964, 0.6275, 0.7659], ["Ti", 0.0456, 0.6301, 0.685], ["N", 0.6398, 0.6575, 0.7993], ["O", 0.9585, 0.3432, 0.7086], ["O", 0.9975, 0.4859, 0.6587], ["Ti", 0.1714, 0.3875, 0.7103], ["Be", 0.8388, 0.0357, 0.879], ["O", 0.6205, 0.8755, 0.8081], ["Ti", 0.9466, 0.7069, 0.9342], ["N", 0.9062, 0.8249, 0.908]]}, "structure_after_r2scan": {"lattice_angstrom": [[9.567, 5.524, 0.0], [-9.567, 5.524, 0.0], [0.0, 0.0, 45.211]], "sites_fractional": [["Ga", 0.0017, 0.5002, 0.6175], ["Ga", 0.1608, 0.8289, 0.6226], ["Ga", 0.9991, 0.0041, 0.6225], ["Ga", 0.1643, 0.3375, 0.6248], ["Ga", 0.3362, 0.6689, 0.6182], ["Ga", 0.3315, 0.1758, 0.623], ["Ga", 0.503, 0.5029, 0.621], ["Ga", 0.6716, 0.8337, 0.6189], ["Ga", 0.5017, 0.0019, 0.6198], ["Ga", 0.6703, 0.3327, 0.6213], ["Ga", 0.8302, 0.6608, 0.6189], ["Ga", 0.8346, 0.1704, 0.6175], ["N", 0.1685, 0.6696, 0.6057], ["N", 0.3296, 0.0017, 0.6098], ["N", 0.1641, 0.1699, 0.6074], ["N", 0.3331, 0.4982, 0.6074], ["N", 0.5052, 0.8372, 0.6059], ["N", 0.503, 0.3346, 0.6077], ["N", 0.6659, 0.6653, 0.6047], ["N", 0.8355, 0.0033, 0.606], ["N", 0.6662, 0.1678, 0.605], ["N", 0.8344, 0.4974, 0.6049], ["N", 0.9972, 0.835, 0.6079], ["N", 0.0034, 0.3352, 0.6052], ["Ga", 0.1668, 0.6676, 0.5628], ["Ga", 0.3322, 0.0006, 0.5646], ["Ga", 0.166, 0.1676, 0.5643], ["Ga", 0.3326, 0.4982, 0.5639], ["Ga", 0.5014, 0.8344, 0.5629], ["Ga", 0.5005, 0.3334, 0.5641], ["Ga", 0.6661, 0.6659, 0.5625], ["Ga", 0.8344, 0.0004, 0.563], ["Ga", 0.6667, 0.1675, 0.5626], ["Ga", 0.8328, 0.4991, 0.5625], ["Ga", 0.9997, 0.8343, 0.564], ["Ga", 0.0017, 0.3337, 0.5627], ["N", 0.0, 0.5, 0.549], ["N", 0.1667, 0.8333, 0.549], ["N", 0.0, 0.0, 0.549], ["N", 0.1667, 0.3333, 0.549], ["N", 0.3333, 0.6667, 0.549], ["N", 0.3333, 0.1667, 0.549], ["N", 0.5, 0.5, 0.549], ["N", 0.6667, 0.8333, 0.549], ["N", 0.5, 0.0, 0.549], ["N", 0.6667, 0.3333, 0.549], ["N", 0.8333, 0.6667, 0.549], ["N", 0.8333, 0.1667, 0.549], ["Ga", 0.0, 0.5, 0.5057], ["Ga", 0.1667, 0.8333, 0.5057], ["Ga", 0.0, 0.0, 0.5057], ["Ga", 0.1667, 0.3333, 0.5057], ["Ga", 0.3333, 0.6667, 0.5057], ["Ga", 0.3333, 0.1667, 0.5057], ["Ga", 0.5, 0.5, 0.5057], ["Ga", 0.6667, 0.8333, 0.5057], ["Ga", 0.5, 0.0, 0.5057], ["Ga", 0.6667, 0.3333, 0.5057], ["Ga", 0.8333, 0.6667, 0.5057], ["Ga", 0.8333, 0.1667, 0.5057], ["N", 0.1667, 0.6667, 0.4915], ["N", 0.3333, 1.0, 0.4915], ["N", 0.1667, 0.1667, 0.4915], ["N", 0.3333, 0.5, 0.4915], ["N", 0.5, 0.8333, 0.4915], ["N", 0.5, 0.3333, 0.4915], ["N", 0.6667, 0.6667, 0.4915], ["N", 0.8333, 1.0, 0.4915], ["N", 0.6667, 0.1667, 0.4915], ["N", 0.8333, 0.5, 0.4915], ["N", 0.0, 0.8333, 0.4915], ["N", 1.0, 0.3333, 0.4915], ["Ga", 0.1667, 0.6667, 0.4483], ["Ga", 0.3333, 1.0, 0.4483], ["Ga", 0.1667, 0.1667, 0.4483], ["Ga", 0.3333, 0.5, 0.4483], ["Ga", 0.5, 0.8333, 0.4483], ["Ga", 0.5, 0.3333, 0.4483], ["Ga", 0.6667, 0.6667, 0.4483], ["Ga", 0.8333, 1.0, 0.4483], ["Ga", 0.6667, 0.1667, 0.4483], ["Ga", 0.8333, 0.5, 0.4483], ["Ga", 0.0, 0.8333, 0.4483], ["Ga", 1.0, 0.3333, 0.4483], ["N", 0.0, 0.5, 0.4341], ["N", 0.1667, 0.8333, 0.4341], ["N", 0.0, 0.0, 0.4341], ["N", 0.1667, 0.3333, 0.4341], ["N", 0.3333, 0.6667, 0.4341], ["N", 0.3333, 0.1667, 0.4341], ["N", 0.5, 0.5, 0.4341], ["N", 0.6667, 0.8333, 0.4341], ["N", 0.5, 0.0, 0.4341], ["N", 0.6667, 0.3333, 0.4341], ["N", 0.8333, 0.6667, 0.4341], ["N", 0.8333, 0.1667, 0.4341], ["Ga", 0.0, 0.5, 0.3908], ["Ga", 0.1667, 0.8333, 0.3908], ["Ga", 0.0, 0.0, 0.3908], ["Ga", 0.1667, 0.3333, 0.3908], ["Ga", 0.3333, 0.6667, 0.3908], ["Ga", 0.3333, 0.1667, 0.3908], ["Ga", 0.5, 0.5, 0.3908], ["Ga", 0.6667, 0.8333, 0.3908], ["Ga", 0.5, 0.0, 0.3908], ["Ga", 0.6667, 0.3333, 0.3908], ["Ga", 0.8333, 0.6667, 0.3908], ["Ga", 0.8333, 0.1667, 0.3908], ["N", 0.1667, 0.6667, 0.3767], ["N", 0.3333, 1.0, 0.3767], ["N", 0.1667, 0.1667, 0.3767], ["N", 0.3333, 0.5, 0.3767], ["N", 0.5, 0.8333, 0.3767], ["N", 0.5, 0.3333, 0.3767], ["N", 0.6667, 0.6667, 0.3767], ["N", 0.8333, 1.0, 0.3767], ["N", 0.6667, 0.1667, 0.3767], ["N", 0.8333, 0.5, 0.3767], ["N", 0.0, 0.8333, 0.3767], ["N", 1.0, 0.3333, 0.3767], ["H", 0.3333, 1.0, 0.3541], ["H", 0.1667, 0.1667, 0.3541], ["H", 0.3333, 0.5, 0.3541], ["H", 0.5, 0.8333, 0.3541], ["H", 0.6667, 0.6667, 0.3541], ["H", 0.6667, 0.1667, 0.3541], ["H", 0.8333, 0.5, 0.3541], ["H", 0.0, 0.8333, 0.3541], ["H", 1.0, 0.3333, 0.3541], ["Ga", 0.9995, 0.4987, 0.001], ["Ga", 0.1573, 0.8263, 0.9989], ["Ga", 0.0026, 0.0028, 0.998], ["Ga", 0.1714, 0.331, 0.0004], ["Ga", 0.3298, 0.66, 0.9989], ["Ga", 0.3358, 0.1605, 0.0005], ["Ga", 0.5016, 0.5033, 0.0017], ["Ga", 0.668, 0.8358, 0.0026], ["Ga", 0.5005, 0.9952, 0.9993], ["Ga", 0.6663, 0.3332, 0.0013], ["Ga", 0.8305, 0.67, 0.9998], ["Ga", 0.8329, 0.1691, 0.999], ["N", 0.1658, 0.6642, 0.0137], ["N", 0.3304, 0.9894, 0.0139], ["N", 0.1696, 0.164, 0.0143], ["N", 0.333, 0.4981, 0.0153], ["N", 0.4963, 0.8287, 0.0137], ["N", 0.5006, 0.3342, 0.0142], ["N", 0.667, 0.6694, 0.0158], ["N", 0.837, 0.0053, 0.0135], ["N", 0.6665, 0.1659, 0.0146], ["N", 0.8321, 0.5023, 0.0138], ["N", 0.9966, 0.8356, 0.0141], ["N", 0.0024, 0.3308, 0.0135], ["Ga", 0.1672, 0.667, 0.057], ["Ga", 0.3327, 0.9978, 0.057], ["Ga", 0.1669, 0.166, 0.0572], ["Ga", 0.3331, 0.4999, 0.0578], ["Ga", 0.4986, 0.8326, 0.0572], ["Ga", 0.4999, 0.3335, 0.0575], ["Ga", 0.6671, 0.6669, 0.0582], ["Ga", 0.8352, 0.0017, 0.0571], ["Ga", 0.6668, 0.1662, 0.0575], ["Ga", 0.833, 0.5008, 0.0573], ["Ga", 0.9997, 0.8342, 0.057], ["Ga", 0.0004, 0.3325, 0.0571], ["N", 0.0, 0.5, 0.0716], ["N", 0.1667, 0.8333, 0.0716], ["N", 0.0, 0.0, 0.0716], ["N", 0.1667, 0.3333, 0.0716], ["N", 0.3333, 0.6667, 0.0716], ["N", 0.3333, 0.1667, 0.0716], ["N", 0.5, 0.5, 0.0716], ["N", 0.6667, 0.8333, 0.0716], ["N", 0.5, 0.0, 0.0716], ["N", 0.6667, 0.3333, 0.0716], ["N", 0.8333, 0.6667, 0.0716], ["N", 0.8333, 0.1667, 0.0716], ["Ga", 0.0, 0.5, 0.1149], ["Ga", 0.1667, 0.8333, 0.1149], ["Ga", 0.0, 0.0, 0.1149], ["Ga", 0.1667, 0.3333, 0.1149], ["Ga", 0.3333, 0.6667, 0.1149], ["Ga", 0.3333, 0.1667, 0.1149], ["Ga", 0.5, 0.5, 0.1149], ["Ga", 0.6667, 0.8333, 0.1149], ["Ga", 0.5, 0.0, 0.1149], ["Ga", 0.6667, 0.3333, 0.1149], ["Ga", 0.8333, 0.6667, 0.1149], ["Ga", 0.8333, 0.1667, 0.1149], ["N", 0.1667, 0.6667, 0.1291], ["N", 0.3333, 1.0, 0.1291], ["N", 0.1667, 0.1667, 0.1291], ["N", 0.3333, 0.5, 0.1291], ["N", 0.5, 0.8333, 0.1291], ["N", 0.5, 0.3333, 0.1291], ["N", 0.6667, 0.6667, 0.1291], ["N", 0.8333, 1.0, 0.1291], ["N", 0.6667, 0.1667, 0.1291], ["N", 0.8333, 0.5, 0.1291], ["N", 0.0, 0.8333, 0.1291], ["N", 1.0, 0.3333, 0.1291], ["Ga", 0.1667, 0.6667, 0.1723], ["Ga", 0.3333, 1.0, 0.1723], ["Ga", 0.1667, 0.1667, 0.1723], ["Ga", 0.3333, 0.5, 0.1723], ["Ga", 0.5, 0.8333, 0.1723], ["Ga", 0.5, 0.3333, 0.1723], ["Ga", 0.6667, 0.6667, 0.1723], ["Ga", 0.8333, 1.0, 0.1723], ["Ga", 0.6667, 0.1667, 0.1723], ["Ga", 0.8333, 0.5, 0.1723], ["Ga", 0.0, 0.8333, 0.1723], ["Ga", 1.0, 0.3333, 0.1723], ["N", 0.0, 0.5, 0.1865], ["N", 0.1667, 0.8333, 0.1865], ["N", 0.0, 0.0, 0.1865], ["N", 0.1667, 0.3333, 0.1865], ["N", 0.3333, 0.6667, 0.1865], ["N", 0.3333, 0.1667, 0.1865], ["N", 0.5, 0.5, 0.1865], ["N", 0.6667, 0.8333, 0.1865], ["N", 0.5, 0.0, 0.1865], ["N", 0.6667, 0.3333, 0.1865], ["N", 0.8333, 0.6667, 0.1865], ["N", 0.8333, 0.1667, 0.1865], ["Ga", 0.0, 0.5, 0.2298], ["Ga", 0.1667, 0.8333, 0.2298], ["Ga", 0.0, 0.0, 0.2298], ["Ga", 0.1667, 0.3333, 0.2298], ["Ga", 0.3333, 0.6667, 0.2298], ["Ga", 0.3333, 0.1667, 0.2298], ["Ga", 0.5, 0.5, 0.2298], ["Ga", 0.6667, 0.8333, 0.2298], ["Ga", 0.5, 0.0, 0.2298], ["Ga", 0.6667, 0.3333, 0.2298], ["Ga", 0.8333, 0.6667, 0.2298], ["Ga", 0.8333, 0.1667, 0.2298], ["N", 0.1667, 0.6667, 0.2439], ["N", 0.3333, 1.0, 0.2439], ["N", 0.1667, 0.1667, 0.2439], ["N", 0.3333, 0.5, 0.2439], ["N", 0.5, 0.8333, 0.2439], ["N", 0.5, 0.3333, 0.2439], ["N", 0.6667, 0.6667, 0.2439], ["N", 0.8333, 1.0, 0.2439], ["N", 0.6667, 0.1667, 0.2439], ["N", 0.8333, 0.5, 0.2439], ["N", 0.0, 0.8333, 0.2439], ["N", 1.0, 0.3333, 0.2439], ["H", 0.3333, 1.0, 0.2665], ["H", 0.1667, 0.1667, 0.2665], ["H", 0.3333, 0.5, 0.2665], ["H", 0.5, 0.8333, 0.2665], ["H", 0.6667, 0.6667, 0.2665], ["H", 0.6667, 0.1667, 0.2665], ["H", 0.8333, 0.5, 0.2665], ["H", 0.0, 0.8333, 0.2665], ["H", 1.0, 0.3333, 0.2665], ["O", 0.7757, 0.9264, 0.7563], ["O", 0.6933, 0.2457, 0.9003], ["O", 0.7962, 0.5193, 0.8058], ["O", 0.495, 0.7315, 0.7558], ["O", 0.4915, 0.3833, 0.7895], ["N", 0.4605, 0.878, 0.7128], ["Be", 0.4269, 0.2071, 0.7824], ["O", 0.1062, 0.0212, 0.7688], ["O", 0.2153, 0.3285, 0.9603], ["O", 0.1046, 0.9785, 0.8563], ["O", 0.5171, 0.5502, 0.9618], ["Ti", 0.734, 0.7277, 0.8882], ["O", 0.8426, 0.1961, 0.6583], ["O", 0.1231, 0.8325, 0.806], ["O", 0.8268, 0.6875, 0.7537], ["O", 0.1799, 0.6199, 0.7081], ["O", 0.9108, 0.3621, 0.8245], ["O", 0.0886, 0.7627, 0.9014], ["O", 0.9491, 0.4472, 0.9624], ["Ti", 0.0573, 0.3965, 0.7967], ["O", 0.6653, 0.2217, 0.7174], ["Ti", 0.8423, 0.9227, 0.6895], ["O", 0.541, 0.1797, 0.803], ["O", 0.3108, 0.229, 0.6613], ["N", 0.1277, 0.3292, 0.6669], ["O", 0.1714, 0.4436, 0.7572], ["O", 0.9135, 0.9062, 0.8047], ["O", 0.618, 0.4998, 0.8887], ["O", 0.7938, 0.6766, 0.9594], ["Ti", 0.072, 0.3295, 0.8639], ["Be", 0.6888, 0.6627, 0.6702], ["O", 0.3034, 0.1388, 0.8091], ["Be", 0.556, 0.2724, 0.7344], ["O", 0.646, 0.3346, 0.8461], ["Ti", 0.6863, 0.5347, 0.7783], ["Be", 0.6215, 0.1007, 0.8836], ["O", 0.8106, 0.1681, 0.9563], ["Be", 0.5414, 0.7226, 0.7889], ["O", 0.8589, 0.032, 0.9133], ["O", 0.0436, 0.4303, 0.8921], ["Ti", 0.6094, 0.9146, 0.7397], ["Be", 0.8337, 0.5986, 0.8355], ["O", 0.6779, 0.8492, 0.9615], ["O", 0.1873, 0.2644, 0.8746], ["Ti", 0.75, 0.3125, 0.7991], ["O", 0.034, 0.0331, 0.9577], ["Ti", 0.351, 0.4976, 0.9405], ["N", 0.2096, 0.2343, 0.7118], ["Be", 0.1989, 0.1209, 0.8752], ["O", 0.5346, 0.0202, 0.9584], ["Ti", 0.2311, 0.168, 0.9412], ["O", 0.8996, 0.1574, 0.8578], ["Be", 0.0647, 0.8931, 0.8894], ["O", 0.7426, 0.0053, 0.7027], ["Ti", 0.456, 0.2671, 0.8342], ["O", 0.5315, 0.3734, 0.7133], ["Ti", 0.362, 0.6882, 0.6957], ["O", 0.1405, 0.0498, 0.9078], ["O", 0.8865, 0.546, 0.8612], ["O", 0.3888, 0.5936, 0.8004], ["O", 0.4539, 0.7383, 0.8589], ["O", 0.3554, 0.697, 0.6577], ["Be", 0.8163, 0.6518, 0.72], ["O", 0.981, 0.9512, 0.721], ["Be", 0.9663, 0.9828, 0.9251], ["O", 0.5417, 0.0314, 0.6598], ["Ti", 0.1816, 0.0691, 0.731], ["Be", 0.6552, 0.6904, 0.949], ["O", 0.4416, 0.4297, 0.841], ["O", 0.3682, 0.8436, 0.8127], ["O", 0.1793, 0.456, 0.836], ["Ti", 0.5514, 0.0002, 0.8115], ["Ti", 0.6941, 0.9919, 0.9373], ["O", 0.3097, 0.6154, 0.9592], ["Ti", 0.0516, 0.6011, 0.8821], ["O", 0.7276, 0.8818, 0.8649], ["O", 0.8581, 0.5107, 0.9166], ["O", 0.077, 0.7614, 0.962], ["O", 0.7867, 0.6983, 0.8474], ["Be", 0.9791, 0.3313, 0.6718], ["O", 0.7225, 0.8175, 0.6572], ["Be", 0.8805, 0.1925, 0.8238], ["Ti", 0.9082, 0.8872, 0.7603], ["Ti", 0.3137, 0.6658, 0.8344], ["O", 0.5777, 0.0256, 0.8527], ["O", 0.267, 0.7902, 0.7595], ["O", 0.787, 0.6035, 0.6576], ["Ti", 0.6842, 0.1453, 0.6807], ["O", 0.1102, 0.7729, 0.6617], ["Ti", 0.1198, 0.9819, 0.8141], ["Be", 0.1509, 0.1899, 0.6745], ["O", 0.2357, 0.9549, 0.715], ["Be", 0.4716, 0.4997, 0.8086], ["O", 0.6906, 0.324, 0.6624], ["O", 0.3701, 0.3262, 0.9203], ["Be", 0.2213, 0.7805, 0.7942], ["N", 0.864, 0.5389, 0.7079], ["O", 0.6176, 0.708, 0.9162], ["O", 0.3697, 0.1984, 0.8687], ["Be", 0.5078, 0.1459, 0.9537], ["O", 0.0195, 0.2263, 0.805], ["N", 0.3567, 0.1367, 0.9597], ["Ti", 0.8129, 0.338, 0.9391], ["O", 0.4068, 0.1493, 0.7496], ["O", 0.682, 0.3692, 0.7591], ["O", 0.5448, 0.0009, 0.7633], ["Be", 0.5735, 0.8842, 0.8696], ["Be", 0.7663, 0.4742, 0.6756], ["O", 0.6014, 0.9705, 0.902], ["O", 0.6513, 0.2987, 0.9595], ["Ti", 0.7192, 0.416, 0.8817], ["Ti", 0.4128, 0.3866, 0.69], ["O", 0.3478, 0.5223, 0.8995], ["Ti", 0.8379, 0.3757, 0.7308], ["O", 0.7437, 0.1401, 0.8048], ["N", 0.3566, 0.5178, 0.7072], ["O", 0.7545, 0.7277, 0.7022], ["Ti", 0.7445, 0.8107, 0.8231], ["O", 0.0052, 0.0337, 0.6643], ["O", 0.1797, 0.6831, 0.8556], ["O", 0.1698, 0.6119, 0.7964], ["O", 0.5292, 0.5289, 0.662], ["O", 0.9014, 0.3693, 0.7695], ["Ti", 0.3914, 0.4018, 0.8834], ["Ti", 0.3737, 0.9481, 0.7376], ["Ti", 0.2937, 0.6232, 0.7662], ["Ti", 0.0449, 0.6252, 0.685], ["N", 0.6361, 0.6498, 0.7992], ["O", 0.9566, 0.34, 0.7084], ["O", 0.9952, 0.4815, 0.6588], ["Ti", 0.1677, 0.3799, 0.7103], ["Be", 0.8362, 0.0303, 0.879], ["O", 0.6167, 0.8667, 0.8081], ["Ti", 0.9458, 0.7, 0.9341], ["N", 0.9044, 0.8193, 0.9081]]}, "definitions": "The barrier for holes is the channel's valence edge less the insulator's, and that for electrons is the insulator's conduction edge less the channel's. By our own rule, the glass's valence edge passes over one filled level for every 20 anions, which in oxides usually puts it 0.2 to 0.7 eV under the highest, and with nitrogen can put it further. Its conduction edge passes over up to as many empty levels that are spread over fewer than ten atoms.", "run_times": ["r²SCAN and HSE06 on the channel's crystal (4 atoms): 11 s on 16 vCPUs (Intel Xeon).", "melt, quench and vibrations of the glass with PET-MAD, 6 runs (114 atoms): 1,135 to 1,305 s each on 4 vCPUs (Intel Xeon).", "r²SCAN relaxation of the glass in the DFT code, 6 runs (114 atoms): 187 to 464 s each on 16 vCPUs (AMD EPYC).", "levels of the glass in the DFT code, once with HSE06 and twice with dielectric-dependent PBE0, 6 runs (114 atoms): 283 to 493 s each on 16 vCPUs (AMD EPYC, Intel Xeon).", "melt and quench of the insulator on the channel with PET-MAD, 10 runs (303 atoms): 964 to 3,722 s each on 16 vCPUs (AMD EPYC, Intel Xeon).", "r²SCAN relaxation of the stack in the DFT code, 10 runs (393 atoms): 334 to 691 s each on 16 vCPUs (AMD EPYC, Intel Xeon)."]}